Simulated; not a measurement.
{"formula": "HfPd", "space_group": "Cmcm", "property": "electric field gradients and quadrupole couplings", "method": {"name": "r²SCAN", "program": "our DFT code", "known_error": "In our tests on 74 crystals, 83 quadrupole couplings of various elements lay typically 10% from the measured ones, and within 25% four times in five, though small ones can be far off."}, "notes": ["The gradients are for atoms at rest. Vzz is the tensor's principal value of largest size. A coupling is the size of eQVzz/h, for the isotope's tabulated quadrupole moment Q (Stone, IAEA, INDC(NDS)-0833, 2021).", "Spin–orbit coupling is left out, which can move the gradients at and beside Hf. In our tests it moved some heavy elements' by next to nothing, and Bi's in Bi₂Se₃ by over half.", "The gradient at Pd is what is left of large parts that cancel. In our repeats of gradients over 0.3 × 10²¹ V/m² that passed our other checks, our DFT code's and VASP's sizes differed by over a quarter at 3 of 36 sites of Pd and 12 of 55 of Pt."], "caution": "Some of these results are doubtful; see the notes after them.", "values": {"sites": {"Hf": {"Vzz_1e21_V_per_m2": 4.01, "asymmetry": 0.55, "Vzz_axis": "along a", "isotope": "177Hf", "quadrupole_coupling_size_MHz": 327, "highest_NQR_line_MHz": 67.8}, "Pd": {"Vzz_1e21_V_per_m2": 10.5, "asymmetry": 0.28, "isotope": "105Pd", "quadrupole_coupling_size_MHz": 168, "highest_NQR_line_MHz": 49.5}}}, "structure": {"cell": {"a": 3.299, "b": 10.302, "c": 4.349}, "sites": [["Hf", "4c", 0, 0.142, 0.25], ["Pd", "4c", 0, 0.4108, 0.25]], "relaxed_in": "r²SCAN", "starting_structure": "a calculated one from the Materials Project"}, "ground_state": {"method": "r²SCAN", "program": "our DFT code", "energy_above_hull_meV_per_atom": 0, "magnetic_order": "none"}, "notes_on_the_results": {"notes": ["At Pd, a coarser mesh of k-points may change the gradient by up to a quarter, or by 0.04 × 10²¹ V/m² where it is small."]}, "run_times": {"this_property": ["Our DFT code, r²SCAN single point with electric field gradients, 2 runs (4 atoms): 17 s (5,346 k-points) and 29 s (13,824 k-points) on 16 vCPUs (AMD EPYC)."]}}